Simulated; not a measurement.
{"formula": "Mg3ZnIn2", "space_group": "Ibam", "property": "relaxed structure and formation energy", "method": {"name": "r²SCAN", "program": "dft", "known_error": "On alloys and other crystals with few anions or none in our tests, it missed measured formation enthalpies by 0.05 eV per atom and volumes by 1.5% on average. Its competing phases and elements may have used any of our builds. Put on one zero, their energies agreed within 0.13 meV per atom in nine of ten, but about one magnetic run in fifty ended in another state."}, "notes": ["A learned potential took the relaxation's first steps, and DFT finished it. No distortion of lower symmetry was looked for, except any that an order of spins or orbitals brings, so the crystal may be unstable against one.", "The hull is built from a list of measured and predicted phases of these elements, in the same method. Most of those were relaxed by a learned potential and then loosely by DFT, which in a few left the potential's cell as it was.", "The states at the Fermi level are averaged over about 0.1 eV.", "A label such as Mg1 counts that element's sites, in the structure's order.", "The formation energy is relative to hcp Mg, hcp Zn and tetragonal In."], "structure": {"cell": {"a": 5.955, "b": 14.783, "c": 6.065}, "sites": [["Mg", "4a", 0, 0, 0.25], ["Mg", "8j", 0.2373, 0.172, 0], ["Zn", "4b", 0.5, 0, 0.25], ["In", "8j", 0.233, 0.3683, 0]], "relaxed_in": "r²SCAN", "before_relaxation": {"source": "a calculated one from the Alexandria database", "space_group": "Ibam", "cell": {"a": 6.053, "b": 14.712, "c": 6.167}, "sites": [["Mg", "4a", 0, 0, 0.25], ["Mg", "8j", 0.2453, 0.1663, 0], ["Zn", "4b", 0.5, 0, 0.25], ["In", "8j", 0.2396, 0.3655, 0]]}}, "values": {"formation_energy_eV_per_atom": -0.051, "energy_above_hull_meV_per_atom": 91, "cohesive_energy_eV_per_atom": 1.95, "band_gap_eV": 0.0, "states_at_fermi_level_per_eV_per_atom": 0.33, "unenhanced_sommerfeld_coefficient_mJ_per_K2_per_mol_of_atoms": 0.77, "density_g_per_cm3": 4.58, "volume_Å3_per_atom": 22.24, "magnetic_order": "none", "dimensions_of_bonding": 3, "is_polar": false, "nearest_neighbours_Å": {"Zn–In": 2.83, "Mg–In": 2.9}, "neighbours": {"Mg1": "4 In at 2.94 Å, 2 Zn at 2.98 Å and 6 Mg (2 at 3.03 and 4 at 3.28 Å) [cuboctahedron]", "Mg2": "5 In at 2.90 to 3.10 Å, 2 Mg at 3.28 Å and 2 Zn at 3.35 Å", "Zn": "4 In at 2.83 Å, 6 Mg (2 at 2.98 and 4 at 3.35 Å) and 2 Zn at 3.03 Å [cuboctahedron]", "In": "2 Zn at 2.83 Å and 7 Mg at 2.90 to 3.10 Å"}, "lowest_mixture_of_other_formulas": [{"formula": "MgIn", "space_group": "P4/mmm", "share_of_atoms": 0.5, "formation_energy_eV_per_atom": -0.136, "structure_is_from": "the Materials Project"}, {"formula": "Mg2In", "space_group": "P-62m", "share_of_atoms": 0.25, "formation_energy_eV_per_atom": -0.13, "structure_is_from": "the Materials Project"}, {"formula": "MgZn2", "space_group": "P6_3/mmc", "share_of_atoms": 0.25, "formation_energy_eV_per_atom": -0.165, "structure_is_from": "the Materials Project"}], "energy_above_that_mixture_meV_per_atom": 91}, "notes_on_the_results": {"notes": ["Another structure of this formula, one from Alexandria in space group P4/mmm, lies 54 meV per atom below the crystal. That structure has a formation energy of −0.105 eV per atom and 21.0 Å³ per atom, and is listed with 6 atoms in its primitive cell. On its own mesh of k-points, that structure's gap is zero in r²SCAN.", "No moments survive from a start with parallel spins."]}, "run_times": {"relaxation_and_ground_state": ["The learned potential PET-MAD, first guess at the structure, which DFT may not use (12 atoms): 24 s on 4 vCPUs (AMD EPYC).", "r²SCAN single point, 4 runs (12 atoms): from 14 s (120 k-points, light settings) to 37 s (320 k-points) on 4 vCPUs (Intel Xeon), summing to 96 s.", "r²SCAN relaxation, 2 runs (12 atoms): 14 s (147 k-points, 4 steps) and 27 s (320 k-points, 6 steps) on 16 vCPUs (Intel Xeon).", "r²SCAN single point with band energies (12 atoms, 160 k-points, bands at 169 k-points): 22 s on 16 vCPUs (Intel Xeon).", "Together these used 25 vCPU-minutes."]}}